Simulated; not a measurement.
{"formula": "Fe6O7F5", "space_group": "Pm", "property": "a calculation that gave no result", "of": {"calculation": "magnetocrystalline anisotropy", "settings": {"functional": "r2SCAN", "self-consistent": false}}, "method": {"name": "magnetocrystalline anisotropy, for the crystal as relaxed in r²SCAN+U (U = 2.5 eV on Fe)", "program": "dft"}, "notes": ["The remaining notes are on the crystal's structure and ground state.", "In our tests on oxides, the gap in r²SCAN with a U missed measured ones by 0.5 eV on average, and was about as often too wide as too narrow.", "r²SCAN+U can choose the wrong magnetic order, or give one to a crystal that really has none."], "caution": "The crystal's structure or ground state is in some doubt; see the notes after the results.", "structure": {"cell": {"a": 4.672, "b": 8.958, "c": 4.697, "beta": 93.95}, "sites": [["Fe", "1a", 0, 0, 0], ["Fe", "1b", 0.4524, 0.5, 0.4863], ["Fe", "2c", 0.4066, 0.1756, 0.5153], ["Fe", "2c", 0.9506, 0.3274, 0.9815], ["O", "1a", 0.264, 0, 0.3142], ["O", "2c", 0.1433, 0.1693, 0.8032], ["O", "2c", 0.2484, 0.3457, 0.2975], ["O", "2c", 0.6404, 0.344, 0.6819], ["F", "1a", 0.6493, 0, 0.711], ["F", "1b", 0.1421, 0.5, 0.7965], ["F", "1b", 0.7514, 0.5, 0.1777], ["F", "2c", 0.7545, 0.1663, 0.1916]], "relaxed_in": "r²SCAN+U (U = 2.5 eV on Fe)", "starting_structure": "a calculated one from the Materials Project"}, "ground_state": {"method": "r²SCAN+U", "program": "dft", "energy_above_hull_meV_per_atom": 47, "magnetic_order": "ferrimagnetic", "kind_of_order_is_decided_in_this_method": false}, "notes_on_the_results": {"notes": ["The anisotropy is not settled, since the spins' response to spin–orbit coupling comes out unstable. An unstable response may be the method's fault, or the calculated collinear order may be no minimum.", "The remaining notes are on the crystal's structure and ground state.", "The magnetic order is undecided, since the lowest states are too close to rank with confidence.", "The gap depends on the order: in r²SCAN+U and on the same k-points, another state, with opposed spins and no net moment, has a gap that is 0.31 eV wider."]}, "run_times": {"this_calculation": ["r²SCAN single point with force-theorem magnetic anisotropy, stopped by an error, 3 runs (18 atoms, 72 k-points, spin-polarised): 59 s to 1.9 min each on 16 vCPUs (AMD EPYC), summing to 4.2 min."]}}